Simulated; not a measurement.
{"what": "Modifying a surface, as before an etch: H replaced by I, on Si(110), with one H on each top Si atom", "coverage": "1 exchange in the cell, which is 0.8 per nm², or 1/6 for each (1×1) cell of the unreconstructed face", "series": "The coverage changes, through 1, 3, 6, 9 and 12 in the cell.", "method": "Plane-wave PAW DFT in our DFT code, with a smooth cutoff centred on 570 eV, a Γ-centred 3×3 mesh, a dipole correction, and Gaussian smearing of 0.02 eV, extrapolated to zero. Slabs and gases were relaxed in r²SCAN+rVV10. RPBE, rev-vdW-DF2 and HSE06 are single points on the r²SCAN+rVV10 structures and lattice, and of those only rev-vdW-DF2 has dispersion. The cell keeps the untreated lattice, so a modified layer can be strained. Energies have no zero-point, thermal or spin–orbit terms, and none is a barrier. Each slab's energy had a search for lower electronic states, spin-polarised ones included (a lighter one in HSE06). Each gas is the lowest of a few shapes, in each functional's own lowest spin, which needn't be the measured ground state.", "starting_surface": "H₂₄Si₆₀, over 125.4 Å². The slab was cut from the bulk crystal, with 5 atomic layers and an H-capped back. The lowest layer and its H are held.", "search": "Basin hopping with short anneals, on the learned potentials PET-MAD-XS and PET-MAD-S (1.6), which have no spin, tried 4,607 structures, with the added atoms on the surface, in its bonds and beneath it. The lowest structures on like materials and with other added elements were also tried here, first on a learned potential. The surface's own atoms could move, but none was added or lost beyond the exchange, which fixes only the net composition. A structure didn't count if a molecule had come off (but for a hydride that hydrogen bonds hold), if two like added atoms had bonded, if one lay among the held atoms, or if it stood over 6 Å above the starting top. DFT calculated 2 of them and relaxed 2, with PET-MAD-S choosing the optimiser's steps. The lowest in this cell needn't be the real surface's form, nor one that it can reach.", "known_errors": "This kind's check against measurements passed for structures, and missed for energies and levels. In r²SCAN+rVV10, 25 bond lengths of adatoms on metals, Si and Ge were off by a mean 1.3% (0.03 Å), and the commonest site was right in all 30 layers, though for I on Ni(100) the lowest structure was a rebuilt one, and not the measured overlayer. It overbound H, O, Cl and I on metals by a mean 12% of the bond to the free atom (0.41 eV in 14 cases, against a mark of 8%), and by 28% in the four with a halogen. On those 14, rev-vdW-DF2 erred by 12% and RPBE by 5%. They take the lowest calculated coverage, which can be below the measured one. In r²SCAN+rVV10, eight changes of a work function, ionisation energy or electron affinity were off by a mean 38% (0.51 eV, against a mark of 25%), and 11 of 12 measured signs were right. The largest error was 87% (2.6 eV), for O on diamond, where the search found a rebuilt layer that the real surface needn't have. No binding energy was checked on a semiconductor. Against nine measured enthalpies of reactions among main-group gases, the bare electronic energies were off by a mean 2% (0.16 eV) in r²SCAN+rVV10, 8% in RPBE, 5% in rev-vdW-DF2 and 2% in HSE06. Against four of tungsten's fluorides, which also lack spin–orbit coupling, r²SCAN+rVV10 overbound by a mean 7% (0.9 eV). Removal energies haven't been checked against measurements, and aren't etch rates. They can jump by several eV between coverages, with how well the hole heals. Of about 1,600 whose remaining atoms another calculation also reached, a fifth were over 10% lower with the rest in its lowest known form. RPBE's removal energies can be far below the others'. In one test each on Si, TiN and HfO₂, relaxing the slabs in RPBE at its own volume raised them by 1, 5 and 19% (up to 0.65 eV), which closed under a fifth of that difference. A second search, twice as hard and from another seed, ended over 0.05 eV a cell above or below the first in 3 of 78 plain overlayers, and in 33 of 76 rebuilt layers. Those 33 differed by a median 3% of the mean reaction energy (0.04 eV), and four by over 10%. On the same structures and one k-point, VASP differed from our DFT code by a mean 0.7% in both 173 reaction energies (0.01 eV) and 100 removal energies (0.03 eV).", "lowest_structure_in_r²SCAN+rVV10": "The added atoms lie on the surface, and break none of its back bonds.", "reaction_energies_eV (negative is downhill)": [{"reaction": "H(surface) + HI(g) → I(surface) + H₂(g)", "mean_from_the_starting_surface": {"r²SCAN+rVV10": -0.89, "RPBE": -0.51, "rev-vdW-DF2": -0.88, "HSE06": -0.63}, "methods_on_its_sign": "they agree"}, {"reaction": "H(surface) + 1/2 I₂(g) → I(surface) + 1/2 H₂(g)", "mean_from_the_starting_surface": {"r²SCAN+rVV10": -0.93, "RPBE": -0.55, "rev-vdW-DF2": -0.89, "HSE06": -0.71}, "methods_on_its_sign": "they agree"}], "taking_off_an_atom": {"about": "The energy to take one atom of the surface into the gas, alone or with ligands from within 5 Å. PET-MAD-S ranked up to 12 unlike atoms that have enough within that reach, mostly with only their own and the nearest others, and DFT relaxed what the easiest of those left behind. That had no further search, so each value is an upper bound on its reaction's energy in this cell. A lone atom was taken from a modified site. Bonds and moves are net changes, since a like atom can drop into the hole. Only these products were tried.", "from_this_surface": [{"leaves_as": "SiI(g)", "its_unpaired_electrons_in_r²SCAN+rVV10": 1, "energy_eV": {"r²SCAN+rVV10": 5.72, "RPBE": 4.42, "rev-vdW-DF2": 5.23, "HSE06": 5.44}, "methods_on_the_sign": "they agree", "bonds_cut": {"Si–Si": 3}, "net_bonds_gained_by_the_rest": {"Si–Si": 2}, "its_ligands": "It had 1 of its 1 ligand already.", "atoms_tried": 5, "largest_move_of_the_rest_Å": 1.32, "doubts": ["Some of these results are doubtful; see the notes after them."], "notes_on_the_results": {"doubts": ["It has little or no gap in r²SCAN+rVV10, and the mesh was chosen for a slab with one."]}}], "from_the_starting_surface": [{"leaves_as": "SiH(g)", "its_unpaired_electrons_in_r²SCAN+rVV10": 1, "energy_eV": {"r²SCAN+rVV10": 6.34, "RPBE": 5.36, "rev-vdW-DF2": 5.85, "HSE06": 6.21}, "methods_on_the_sign": "they agree", "bonds_cut": {"Si–Si": 3}, "net_bonds_gained_by_the_rest": {"Si–Si": 2}, "its_ligands": "It had 1 of its 1 ligand already.", "atoms_tried": 2, "largest_move_of_the_rest_Å": 1.29, "doubts": ["Some of these results are doubtful; see the notes after them."], "notes_on_the_results": {"doubts": ["It has little or no gap in r²SCAN+rVV10, and the mesh was chosen for a slab with one."]}}]}, "the_modified_layer": {"about": "All in r²SCAN+rVV10, as means over each group. For the surface's own atoms, two numbers are the values before and after the modification. Bonds are judged by distance. A back bond joins two of the starting surface's atoms, other than H and terminal groups, and counts as broken once it's 25% longer or another atom has gone into it. ICOHP (more negative for a stronger covalent bond, and not a bond energy) and the bond order ICOBI come from our DFT code's own, still provisional projection, and compare only between bonds of the same elements. Bader's charges are left out where their basins are in doubt. Löwdin's depend on the projection, and show only trends.", "added_atoms": [{"atoms": "1 I, bonded to 1 Si", "height_over_those_Å": 2.22, "Bader_charge_e": -0.54, "Löwdin_charge_e": -0.11, "I–Si": {"length_Å": 2.489, "ICOHP_eV": -5.08, "ICOBI": 0.91}}], "lowest_and_highest_added_atom_over_the_starting_top_Å": [0.98, 0.98], "mean_distance_to_the_nearest_like_added_atom_Å": {"I": 10.87}, "the_surface's_atoms": [{"atoms": "1 Si, bonded to 1 I of the added atoms", "rise_Å": -0.02, "Bader_charge_e": [0.67, 0.25], "change_of_Löwdin_charge_e": 0.04, "back_bonds_an_atom": {"before": 3.0, "kept": 3.0}, "kept_back_bonds": {"to": "Si", "length_Å": [2.346, 2.344], "ICOHP_eV": [-5.56, -5.56], "ICOBI": [0.951, 0.929]}}], "broken_back_bonds_in_the_cell": 0}, "levels_eV": {"about": "The edges are the highest filled and lowest empty levels on the mesh, from the vacuum over the top face. The whole slab's are often states of its untreated back, so the upper half's take only levels with a third or more of their weight above about the starting slab's middle, and can jump by 1 eV or more as a level crosses that share. They are a thin slab's, which may be surface states, and aren't the bulk's ionisation energy or electron affinity.", "edges": {"r²SCAN+rVV10": {"before": {"whole_slab": [-4.82, -3.59], "upper_half": [-4.82, -3.59]}, "after": {"whole_slab": [-4.99, -3.76], "upper_half": [-4.99, -3.76]}}, "HSE06": {"before": {"whole_slab": [-5.05, -3.4], "upper_half": [-5.05, -3.4]}, "after": {"whole_slab": [-5.23, -3.59], "upper_half": [-5.23, -3.59]}}}, "rise_of_the_vacuum_level_over_the_held_atoms'_potential": {"r²SCAN+rVV10": 0.17, "RPBE": 0.15, "rev-vdW-DF2": 0.16, "HSE06": 0.18}}, "other_structures": {"others_that_r²SCAN+rVV10_relaxed_to_within_0.01_to_0.2_eV_a_cell": 0, "some_with_other_sites_or_bonds (which needn't be the next lowest)": [{"r²SCAN+rVV10_energy_above_this_one_eV_a_cell": 1.08, "added_atoms": "1 I bonded to 1 Si. Broken bonds of the surface's own: 1. New ones: 1."}]}, "structure": {"about": "Relaxed in r²SCAN+rVV10, in Cartesian Å, and without its 48 deepest atoms.", "cell": [[11.531, 0.0, 0.0], [0.0, 10.872, 0.0], [0.0, 0.0, 30.0]], "added": ["I 0.00 1.03 13.07"], "others": ["H 2.00 3.27 12.11", "H 9.53 3.27 12.11", "H 3.83 0.85 12.10", "H 7.71 0.85 12.10", "H 5.77 3.24 12.09", "H 0.00 6.33 12.09", "H 5.77 8.64 12.08", "H 9.61 8.62 12.08", "H 1.92 8.62 12.08", "H 3.87 6.34 12.07", "H 7.67 6.34 12.07", "Si 0.00 5.44 10.89", "Si 9.59 4.12 10.88", "Si 1.94 4.12 10.88", "Si 3.84 10.86 10.88", "Si 7.69 10.86 10.88", "Si 5.77 9.52 10.87", "Si 5.77 4.10 10.87", "Si 7.68 5.46 10.86", "Si 3.86 5.46 10.86", "Si 9.59 9.48 10.86", "Si 1.94 9.48 10.86", "Si 0.00 10.78 10.85", "Si 0.00 1.38 9.00", "Si 9.60 2.73 8.99", "Si 1.93 2.73 8.99", "Si 7.69 1.36 8.97", "Si 3.84 1.36 8.97", "Si 5.77 2.72 8.97", "Si 0.00 6.79 8.96", "Si 5.77 8.17 8.95", "Si 3.86 6.80 8.94", "Si 7.68 6.80 8.94", "Si 9.61 8.14 8.94", "Si 1.93 8.14 8.94"]}, "run_times": ["r²SCAN+rVV10 relaxation of the starting surface in our DFT code, with other functionals' single points (84 atoms): 344 s on 16 vCPUs (AMD EPYC).", "r²SCAN+rVV10 relaxations of a gas in our DFT code, with other functionals' single points, 5 runs (2 atoms): 29 to 686 s each on 8 vCPUs (AMD EPYC).", "relaxations with the treatment undone, on the learned potential PET-MAD-S (1.6): 98 s on 16 vCPUs (Intel Xeon).", "r²SCAN+rVV10 relaxations of the surfaces that products leave behind, in our DFT code, with other functionals' single points, 2 runs (82 atoms): 886 to 1,247 s each on 16 vCPUs (AMD EPYC).", "HSE06 single points in our DFT code, from r²SCAN+rVV10's states (84 atoms): 1,144 s on 32 vCPUs (Intel Xeon).", "a look for atoms to remove, on the learned potential PET-MAD-S (1.6), 2 runs: 26 to 41 s each on 16 vCPUs (Intel Xeon).", "basin hopping on the learned potentials PET-MAD-XS and PET-MAD-S (1.6), 2 runs (84 atoms): 812 to 1,009 s each on 16 vCPUs (AMD EPYC).", "r²SCAN+rVV10 relaxations of a coverage's candidates in our DFT code, with other functionals' single points (84 atoms): 1,960 s on 16 vCPUs (Intel Xeon).", "relaxations with a learned potential, and not DFT, 2 runs (84 atoms): 1 s each on one shared H100.", "HSE06 single points in our DFT code, from r²SCAN+rVV10's states (84 atoms): 56 s on one H100."]}